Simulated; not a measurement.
{"formula": "Rb2LiCrBr6", "space_group": "P-3m1", "property": "refractive index and optical absorption", "method": {"name": "r²SCAN+U+rVV10 by independent particles, moved to HSE06's gap, without excitons, local fields, phonons or spin–orbit coupling", "program": "dft", "known_error": "We have no test on magnets, and in our tests on 54 other crystals with direct gaps over 1.2 eV, it missed the refractive index measured below the gap by 3% on average."}, "notes": ["In a magnet one shift for all transitions is crude, and those within an ion's own shell, which colour many such crystals, are missing.", "The onsets share the error of HSE06's gap. In our tests on 44 magnetic insulators of 3d metals, HSE06 missed the measured gap, mostly an edge of absorption, by 0.7 eV on average, and was usually too wide.", "The remaining notes are on the crystal's structure and ground state.", "In our tests on five chlorides and bromides, the gap in r²SCAN with a U was up to 1.5 eV too narrow.", "r²SCAN+U+rVV10 can choose the wrong magnetic order, or give one to a crystal that really has none."], "caution": "Some of these results are doubtful; see the notes after them.", "values": {"refractive_index_at_long_wavelengths": 1.87, "electronic_permittivity": 3.51, "refractive_index_at_589_nm": 1.94, "refractive_index_at_589_nm_by_polarisation": {"across c": 1.95, "along c": 1.93}, "birefringence_at_long_wavelengths": 0.007, "birefringence_at_589_nm": 0.013, "abbe_number": 15, "onset_of_direct_absorption_at_1_per_μm_eV": 3.38, "onset_above_band_gap_eV": 0.37, "onset_of_direct_absorption_at_10_per_μm_eV": 3.49, "direct_absorption_at_589_nm_per_μm": 0, "efficiency_of_an_ideal_solar_cell_0.5_μm_thick_by_direct_absorption_percent": 1.7}, "structure": {"cell": {"a": 7.294, "c": 6.29}, "sites": [["Rb", "2d", "1/3", "2/3", 0.2646], ["Li", "1a", 0, 0, 0], ["Cr", "1b", 0, 0, 0.5], ["Br", "6i", 0.1626, 0.8374, 0.733]], "relaxed_in": "r²SCAN+U+rVV10 (U = 1 eV on Cr)", "starting_structure": "a calculated one, made by putting other elements into a structure from the Materials Project or the Crystallography Open Database and relaxing it with the learned potential PET-OMat"}, "ground_state": {"method": "r²SCAN+U+rVV10", "program": "dft", "energy_above_hull_meV_per_atom": 0, "magnetic_order": "antiferromagnetic"}, "notes_on_the_results": {"notes": ["Every transition is moved up by 0.91 eV, which makes the least direct gap 3.11 eV, as in HSE06. The band gap in HSE06 is 3.01 eV, and without phonons nothing is absorbed between the two.", "The transition across r²SCAN+U+rVV10's least direct gap is forbidden or nearly so: its Kane energy 2|p|²/m is under 0.01 eV. The first transition at that point whose mean Kane energy is 1 eV or more lies 2.00 eV higher.", "The polarisations' onsets lie close together: their spread, from where one reaches 1 per μm to where all do, is 0.06 eV.", "Up to 10 eV, the mean ε₂, smoothed by 0.1 eV, has peaks of 2.3 at 3.7 eV, 0.84 at 4.6 eV, 3.7 at 5.3 eV and 1.9 at 7.2 eV.", "Sunlight (AM1.5G) offers 1.8 mA/cm² above the band gap of 3.01 eV, of which a film 500 nm thick on a mirror, with no reflection at its front, absorbs 0.7 by direct transitions. With only the radiative loss of a perfect absorber with that gap, a film's efficiency would be 1.7%.", "The order of its spins splits polarisations that the given structure makes alike, so the spread of the onsets is unsure, and the birefringence may owe something to that order."]}, "run_times": {"this_property": ["HSE06 single point with band energies (20 atoms, 18 k-points, bands at 5 k-points, spin-polarised): 2.8 min on 32 vCPUs (Intel Xeon).", "r²SCAN+U+rVV10 single point with independent-particle optics (20 atoms, 108 k-points, 189 bands, k·p interpolation between the k-points, spin-polarised): 79 s on 16 vCPUs (AMD EPYC).", "r²SCAN+U+rVV10 single point with independent-particle optics (20 atoms, 108 k-points, 1 k-point for the optics, 47 empty bands, spin-polarised): 72 s on 16 vCPUs (Intel Xeon).", "Together these used 2.2 vCPU-hours."]}}